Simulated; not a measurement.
{"formula": "Ba2Mg(BO3)2", "space_group": "R-3m", "property": "point defect", "of": {"defect": "Be on B's site"}, "method": {"name": "r²SCAN supercell at one k-point, searched from several starting structures in PBEsol, corrected for its size, and set against HSE06's band edges", "program": "VASP 6.6.1, with our DFT code for the band edges and the permittivity, and pydefect 0.10.1 for the correction", "known_error": "Twenty-four acceptors' levels were 0.26 eV from measured ones on average, and mostly too deep, and localised holes were up to 0.8 eV too deep; formation energies were 0.5 eV off for Schottky and Frenkel pairs, nearly all in halides, and a like calculation of neutral oxygen vacancies was 0.8 eV off."}, "notes": ["Charges from +1 to −1 were calculated, in a supercell of 66 atoms whose images lie 9.9 Å apart. There, at one mean-value k-point, away from Γ, VASP relaxed nine defect structures with PBEsol, and then, with r²SCAN, the best at each charge that the defect held. A relaxation stops, often at its first step in the second functional, once it is predicted to gain under 4 meV more in the first or 8 meV in the second, and that gain is counted. One that runs out of steps may have up to 50 meV left. The size correction (after Kumagai and Oba) uses a static permittivity of 10.7 to 12.5 by axis.", "The remaining notes are on the crystal's structure and ground state.", "The gap in r²SCAN is typically 20 to 30% too narrow, by our tests."], "caution": "Some of these results are doubtful; see the notes after them.", "values": {"host_band_gap_eV": 6.61, "stable_charges": [0, -1], "further_charges_may_be_stable": true, "transition_levels": [{"charges": "0/-1", "above_valence_band_eV": 1.32, "below_conduction_band_eV": 5.28, "kind": "hole localised at the defect"}], "formation_energy_with_fermi_level_at_valence_band_top_eV": {"+1": 2.15, "0": 1.5, "-1": 2.83}, "formation_energy_with_fermi_level_in_mid_gap_eV": -0.48, "growth_for_these_energies": {"favours_the_defect": "most", "chemical_potentials_from_elements_at_0_K_eV": {"Be": -4.86, "B": -5.89}, "in_equilibrium_with": ["O₂ gas at 1000 K and 1 bar", "solid MgO from the Materials Project", "solid Ba₃(BO₃)₂ from our own calculations", "solid BeO from the Materials Project"]}, "unpaired_electrons": {"0": 1, "-1": 0}, "capture_of_a_carrier": {"charge_before": 0, "captures": "electron", "zero_phonon_line_eV": 5.28, "relaxation_energy_eV": 1.22, "mean_phonon_energy_meV": 65, "huang_rhys_factor": 18.8, "classical_barrier_to_nonradiative_capture_eV": 3.36, "emission_peak_if_radiative_eV": 4.06, "emission_width_at_300_K_eV": 0.72}}, "structure": {"cell": {"a": 5.352, "c": 16.563}, "sites": [["Ba", "6c", 0, 0, 0.2238], ["Mg", "3a", 0, 0, 0], ["B", "6c", 0, 0, 0.4101], ["O", "18h", 0.1495, 0.8505, 0.5908]], "relaxed_in": "r²SCAN", "starting_structure": "a measured one from the Crystallography Open Database"}, "ground_state": {"method": "r²SCAN", "program": "our DFT code", "energy_above_hull_meV_per_atom": 0, "magnetic_order": "none"}, "notes_on_the_results": {"notes": ["Aligned by the mean electrostatic potential, HSE06's valence-band top lies 0.86 eV below r²SCAN's, and its conduction-band bottom 0.24 eV above r²SCAN's, whose gap is 5.50 eV with the supercell's settings. Unless it is said below, a deep level stays put while those edges move, so its depth changes by that edge's shift.", "At the level (0/−1) the hole is localised on a pair of O that were 2.66 Å apart. Its energy is taken from the orbital that it empties, in the distorted cell with that orbital filled, since r²SCAN would spread it out, and moves with the valence-band top from r²SCAN to HSE06. It isn't known whether the defect can turn positive, since no starting structure put a second hole into the first one's distortion.", "At a charge of −1, it has 3 O at 1.54 Å, where B had 3 O at 1.39 Å. At a charge of 0 the defect has the localised hole. It is shared by two O, which close from 2.66 to 2.42 Å and hold 45% of its orbital each.", "At a charge of +1 it or the atoms near it can rearrange, but the best such structure that was found misses being stable by 0.65 eV where it comes nearest: it has 3 O at 1.41 to 1.55 Å, where B had 3 O at 1.39 Å, and lies 0.5 Å off the site, and one O atom has moved 0.9 Å off its site, and two O have formed a bond of 1.57 Å.", "At a charge of 0 the defect can capture an electron from the conduction-band bottom, which frees 5.28 eV. The atoms then move, by 3.1 amu^½ Å in mass-weighted distance, and give 1.22 eV to phonons, so the emission peaks at 4.06 eV. Of that relaxation, 0.45 eV is the correction for the cell's size, mostly for the ions' polarisation beyond it. The motion and its forces are only those within the cell. By the forces that set off that motion, the phonons' mean energy is 65 meV, and so the Huang–Rhys factor is 19. That makes the band 0.67 eV wide at half its height in the cold, and 0.72 eV at 300 K. The two states' parabolas cross 3.4 eV up, which is the classical barrier to capture without light. Any error in HSE06's gap passes into these energies. Stiff modes rule the phonons' mean energy, so the Huang–Rhys factor is a lower bound. The electron is taken from its band's edge, though by this method it first traps itself in this crystal, by 0.84 eV, which would lower the zero-phonon line by as much. In our tests in GaN, this method's emission peaks were 0.15 to 0.9 eV too low.", "By this method a hole also traps itself in the perfect crystal, by 0.44 eV, so no more than the rest of its depth binds it to the defect.", "O₂ is taken as no richer than at 1000 K and 1 bar, and all else is at 0 K. With the Fermi level less than 3.78 eV below the conduction-band bottom its energy is below zero, so it would form until it had pushed the Fermi level back.", "Only the nearest neighbours are listed, so longer bonds may be left out. HSE06 often makes so wide a gap too narrow, by a few tenths of an eV or, in the widest, by over 2 eV, so levels may lie further from one edge or both than is given, and one just inside the true gap may be missed. The edges' error also passes into the formation energies of charged states, and of those with a shallow or localised carrier."]}, "run_times": {"this_property": ["Our DFT code, r²SCAN single point (11 atoms, 108 k-points): 3 s on 4 vCPUs (AMD EPYC 9R45).", "Our DFT code, HSE06 single point with band energies (11 atoms, 50 k-points, bands at 1 k-point): 16 s on 16 vCPUs (AMD EPYC).", "Our DFT code, r²SCAN single point with band energies (11 atoms, 196 k-points, bands at 4 k-points): 7 s on 4 vCPUs (AMD EPYC).", "Our DFT code, r²SCAN DFPT Γ-point phonons, permittivity and Born charges with their ground state (11 atoms, 108 k-points, further k-points of its own for the field's response): 48 s on 4 vCPUs (Intel Xeon 6975P-C).", "pydefect, finite-size charge corrections, 12 runs: 1 to 6 s each on 4 vCPUs, summing to 28 s.", "Its runs, timed or not, include those on the perfect crystal, and any on an element, but not those behind its hull of competing phases."]}}